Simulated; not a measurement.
{"formula": "C15H14N4O5", "space_group": "P-1", "property": "spin–orbit splittings at the band edges", "method": {"name": "r²SCAN with spin–orbit coupling", "program": "dft", "known_error": "In our tests on 11 semiconductors with no atom heavier than tellurium, r²SCAN's split-off energies were typically 5% under the measured ones (in Carrier and Wei, arXiv:cond-mat/0403409), while its gaps are usually too narrow, and its spin splittings have had only one test against measurement (Sakano et al., arXiv:1205.3005)."}, "notes": ["The bands, and so the gap, were made self-consistent with spin–orbit coupling, with no atom moved.", "The crystal has an inversion, which with time reversal keeps every level twofold, so no band's spins are split.", "Coordinates of k are in the reciprocal axes of the conventional cell.", "The remaining notes are on the crystal's structure and ground state.", "In a crystal of molecules, the gap in r²SCAN+rVV10 was typically 35 to 45% narrower than by G₀W₀ in our tests."], "structure": {"cell": {"a": 7.925, "b": 9.712, "c": 9.899, "alpha": 98.31, "beta": 106.05, "gamma": 101.99}, "sites": [["C", "2i", 0.0413, 0.4377, 0.3067], ["C", "2i", 0.0497, 0.8131, 0.809], ["C", "2i", 0.0927, 0.6816, 0.7837], ["C", "2i", 0.128, 0.1819, 0.2591], ["C", "2i", 0.1416, 0.8573, 0.4469], ["C", "2i", 0.1814, 0.9423, 0.9042], ["C", "2i", 0.2137, 0.4225, 0.3692], ["C", "2i", 0.2122, 0.3099, 0.9803], ["C", "2i", 0.2898, 0.9522, 0.5779], ["C", "2i", 0.2989, 0.5694, 0.0965], ["C", "2i", 0.3441, 0.4382, 0.085], ["C", "2i", 0.3828, 0.4667, 0.7395], ["C", "2i", 0.4135, 0.3304, 0.7218], ["C", "2i", 0.4242, 0.6882, 0.1945], ["C", "2i", 0.4256, 0.8748, 0.6507], ["H", "2i", 0.0146, 0.5424, 0.3272], ["H", "2i", 0.0737, 0.8032, 0.2414], ["H", "2i", 0.169, 0.0829, 0.2415], ["H", "2i", 0.1676, 0.5759, 0.0315], ["H", "2i", 0.2299, 0.6738, 0.8335], ["H", "2i", 0.2296, 0.9952, 0.6556], ["H", "2i", 0.2575, 0.4832, 0.6737], ["H", "2i", 0.3226, 0.5137, 0.4379], ["H", "2i", 0.3083, 0.9329, 0.9766], ["H", "2i", 0.309, 0.2432, 0.6437], ["H", "2i", 0.3691, 0.0419, 0.5474], ["H", "2i", 0.37, 0.1804, 0.0688], ["H", "2i", 0.395, 0.7927, 0.2066], ["H", "2i", 0.4297, 0.2637, 0.3938], ["O", "2i", 0.0035, 0.7802, 0.454], ["O", "2i", 0.0705, 0.32, 0.8952], ["O", "2i", 0.1779, 0.8666, 0.3254], ["O", "2i", 0.4511, 0.7747, 0.561], ["O", "2i", 0.4943, 0.089, 0.2197], ["N", "2i", 0.1413, 0.0633, 0.8978], ["N", "2i", 0.2553, 0.2963, 0.3449], ["N", "2i", 0.2592, 0.1839, 0.987], ["N", "2i", 0.4999, 0.5811, 0.8348]], "relaxed_in": "r²SCAN+rVV10", "starting_structure": "a measured one from the Crystallography Open Database"}, "values": {"r²SCAN_gap_without_the_coupling_eV": 2.64, "r²SCAN_gap_with_the_coupling_eV": 2.64, "valence_top_at": "zone-boundary point k = (−0.5, 0.5, 0.5)", "conduction_bottom_at": "near k = (0.1, 0.52, −0.31)", "valence_spin_splitting_meV": 0, "valence_spin_splitting_coefficient_α_eV_Å": 0, "conduction_spin_splitting_meV": 0, "conduction_spin_splitting_coefficient_α_eV_Å": 0}, "ground_state": {"method": "r²SCAN+rVV10", "program": "dft", "energy_above_hull_meV_per_atom": 237, "magnetic_order": "none"}, "notes_on_the_results": {"notes": ["Without the coupling, neither edge is a threefold level that lies clear of the other bands, so no split-off energy is given.", "The remaining notes are on the crystal's structure and ground state.", "Its volume ends 6% smaller than in the measured structure from which it began. The calculation leaves out thermal and zero-point expansion."]}, "run_times": {"this_property": ["r²SCAN single point, 2 runs (76 atoms): 21 s (18 k-points) and 33 s (60 k-points) on 16 vCPUs (Intel Xeon).", "r²SCAN single point with band energies, 3 runs (76 atoms, 18 k-points): from 21 s (bands at 30 k-points) to 82 s (bands at 78 k-points) on 16 vCPUs (Intel Xeon), summing to 2.1 min.", "r²SCAN+SOC single point with band energies (76 atoms, 18 k-points, with a search for the band edges over many further k-points): 50 s on 16 vCPUs (Intel Xeon).", "Together these used 62 vCPU-minutes."]}}